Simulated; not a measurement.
{"series": "Impurities in place of the oxide's cation in the middle of the oxide, in a stack of amorphous SiO₂ between W(110) electrodes with 1.8 more O per nm², by the element", "what_changes": "the element", "about": "These values are gathered from the members' own records, and the series may have further members that aren't given here. A pair of members is compared in the methods that have both. The methods disagree on it if two put it in opposite orders, each by more than any stated margin, and it's otherwise too close to tell if one is within that margin. Signs are counted likewise. A percentage is null where the mean size is within the margin. Agreement between methods doesn't show that they're right.", "quantities": [{"quantity": "the formation energy at the electrode's Fermi level, with atoms from their elements, in eV", "methods_and_checks": ["Plane-wave PAW DFT, with waves that fade out about a cutoff of 510 eV and end at 561, a shifted 2×2×1 k-mesh and 0.2 eV of Gaussian smearing, extrapolated to none. The meta-GGA r²SCAN relaxed all the atoms, and so did the screened hybrid HSE06 for a defect that was put over 3.5 Å into the oxide. The other values, with the meta-GGA LAK's and the GGA PBEsol's, are single points on r²SCAN's structures. Each functional's last run had a search for lower electronic states, and a free spin unless a note says otherwise. A hybrid gives the oxide the widest gap of these, and is the least suited to the metal. Against 10 measured barriers for electrons, in stacks with stoichiometric interfaces, HSE06 was 1.34 eV off on average (42% of their size), mostly too low. That failed our check, as it did no better between like cases than predicting no change. Against 8 measured barriers for electrons, in stacks with oxidised interfaces, HSE06 was 0.80 eV off on average (25% of their size), mostly too low. That failed our check, as it did no better between like cases than predicting no change. A defect's shift of the barrier had the measured sign in 9 of 9 cases in HSE06, as a median over sites, though 7 of those medians were under 0.1 eV. No formation energy or size of a shift was checked. The cell is neutral, so any charge on the defect comes from the electrodes, whose Fermi level sets it. Every value is for this cell's 8.8 × 10¹³ defects per cm², with no correction to a lone defect. Inside the oxide that density favours smaller charges, lowers a positive defect's levels and raises a negative one's. No value has vibrations or temperature. The site lies 9.5 Å from the electrode's outer plane at interface 1, in the amorphous SiO₂, where Si115 had four O."], "members": [{"member": "Al", "note": "Its charge state is −1 in HSE06, LAK and r²SCAN. By a continuum model that is good to about a factor of two, with a charge of −1 its periodic copies raise the formation energy by roughly 0.3 eV, against a lone defect's between the same electrodes.", "HSE06": 0.29, "LAK": -0.05, "r²SCAN": 0.12}, {"member": "La", "note": "Its charge state is −1 in HSE06, LAK and r²SCAN. By a continuum model that is good to about a factor of two, with a charge of −1 its periodic copies raise the formation energy by roughly 0.3 eV, against a lone defect's between the same electrodes.", "HSE06": 0.54, "LAK": 0.01, "r²SCAN": 0.3}], "agreement": {"margin": 0.05, "all methods": {"on_each_member's_sign": {"agree": 0, "disagree": 0, "too_close_to_tell": 2}, "on_each_pair's_order": {"agree": 1, "disagree": 0}}, "LAK against HSE06": {"on_each_member's_sign": {"agree": 0, "disagree": 0, "too_close_to_tell": 2}, "on_each_pair's_order": {"agree": 1, "disagree": 0}, "mean_difference": -0.435, "mean_absolute_difference_as_percent_of_the_mean_size": 104.8, "mean_absolute_difference_in_changes_between_members_as_percent_of_their_mean_size": 76.0}, "r²SCAN against HSE06": {"on_each_member's_sign": {"agree": 2, "disagree": 0}, "on_each_pair's_order": {"agree": 1, "disagree": 0}, "mean_difference": -0.205, "mean_absolute_difference_as_percent_of_the_mean_size": 49.4, "mean_absolute_difference_in_changes_between_members_as_percent_of_their_mean_size": 28.0}}}]}